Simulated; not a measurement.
{"material": "amorphous SiO₂/largely crystalline HfO₂ with an oxide layer of 50% Ca and 50% Zr", "family": "dipole layers between amorphous silica and largely crystalline hafnia", "design": {"dopant": "Zr", "codopant": "Ca", "share": 50}, "added_cations_1e14_per_cm2": {"Ca": 3.63, "Zr": 3.63}, "method": "Learned potentials made this structure. NEP89 quenched the two films, and PET-MAD relaxed them, and then, with every mass set to 25 u, melted the middle of the stack at 5000 K, held it at 3200 K for 4.5 ps, cooled it to 1400 K in 9 ps and then to 100 K, and relaxed it. r²SCAN at 500 eV (PAW, Γ point, dipole correction) then relaxed it for up to 12 steps, towards 0.12 eV/Å. Atoms tagged 0 stayed where the potentials put them, and those tagged 2 moved as one body. The undoped stacks' and crystalline oxides' values were calculated beforehand in the DFT code, with the same PAW files. A threshold shift is the vacuum step of a blank, which is the same stack with a layer of HfO₂, less this stack's.", "check_against_measurements": "This method missed its check: for six elements, differences between mean shifts were 0.32 V off, where 0.25 was allowed and predicting no change gives 0.44. That supports a large change's direction, and not its size. The other quantities are unchecked. No measured shift was compared for Ca. No measured shift was compared for Zr.", "limits": "There is no silicon channel, gate metal or fixed charge, and the layer was put at the interface by hand. The potentials have no explicit long-range electrostatics. PET-MAD's energies favour large dipoles more than r²SCAN's do, so it probably exaggerates differences between layers. The slab's free faces can set its gap. The melt's height is fixed by an assumed volume for each oxide, which the added thickness mostly repeats.", "note": "This is one small glass. Its step scatters from glass to glass by 0.6 to 1.2 V, depending on the layer, so only the mean of many is a prediction. A state's shares are as the DFT code divides it among the atoms, and another division would give other shares.", "zero_of_the_shifts": "The blank only adds HfO₂ to HfO₂, which should shift nothing, yet its vacuum step lies 0.26 ± 0.05 V from that of the stack with no layer, for an unknown cause. So the zero of these shifts is unsure by about that much, and those from the blank were mostly more negative than the measured ones.", "threshold_shift_of_all_cells_V": {"mean": -0.482, "standard_error": 0.075, "cells": 127, "mean_from_the_stack_with_no_layer": -0.213}, "r2SCAN": {"vacuum_step_hafnia_less_silica_eV": -1.234, "slab_gap_eV": 3.803, "highest_filled_state_shares": {"Si": 0.0, "O": 0.95, "Hf": 0.05, "Zr": 0.0, "Ca": 0.0}, "lowest_empty_state_shares": {"Si": 0.0, "O": 0.39, "Hf": 0.61, "Zr": 0.0, "Ca": 0.0}, "threshold_shift_V": 0.073, "largest_force_left_eV_per_angstrom": 0.094, "dopants": {"Ca": {"effective_coordination_number": 5.06, "oxygen_bond_angstrom": 2.371, "share_of_its_oxygens_on_Si": 0.59, "share_of_its_oxygens_on_Hf": 0.47}, "Zr": {"effective_coordination_number": 6.31, "oxygen_bond_angstrom": 2.141, "share_of_its_oxygens_on_Si": 0.43, "share_of_its_oxygens_on_Hf": 0.52}}, "Si_O_Si_bridges": 42, "oxygens_on_one_Si": 12, "O_O_bonds": 0}, "structure_from_the_learned_potentials": {"cell_angstrom": [10.5, 10.5, 29.0], "elements": "Si Si O O Si O Si O Si Si O O O O O O Si O O Si O O Si O O O O O Si O O O O Si O O Si Si O O Si O Si Si O O Si Si O O O O O O Si O O O O O O O Si O O Si O Si Si O O Si O O O O O O Hf O Hf O O O Hf O O O O O O O Hf O O Hf O O O Hf O Hf Hf Hf Hf O Hf O Hf Hf O Hf O O O O O Hf O O Hf Hf O O Hf Hf O O O O O O O O O Hf Hf O O O Hf O Hf Hf O O O O O Zr O Zr O Zr Ca O Ca O O O Zr Ca Ca O", "tags": "01010000111000011101111001001111111001100001110001010110001110011110111022211112211121111122122211112122122121122121211221212111121112221121111211111111111111111111", "positions_angstrom": [[4.026, 0.804, 6.103], [9.022, 4.172, 10.703], [7.85, 9.579, 5.257], [10.252, 4.506, 9.676], [6.425, 9.243, 6.014], [7.815, 1.216, 8.47], [9.622, 6.257, 5.932], [5.628, 2.714, 8.75], [1.322, 8.776, 13.428], [2.559, 2.092, 11.034], [0.877, 10.077, 14.265], [0.784, 2.546, 5.412], [5.471, 4.987, 5.463], [0.204, 5.222, 5.231], [9.85, 6.064, 7.55], [4.34, 6.846, 8.786], [6.935, 2.095, 9.531], [1.858, 0.78, 11.678], [6.724, 6.075, 7.524], [5.927, 6.424, 8.901], [9.531, 3.569, 12.086], [3.456, 4.508, 9.934], [3.069, 4.14, 13.053], [9.876, 7.841, 5.585], [8.093, 5.905, 5.422], [0.403, 7.542, 13.964], [2.8, 4.302, 5.351], [1.184, 4.244, 7.424], [7.491, 6.936, 11.28], [6.474, 1.322, 10.905], [1.653, 6.228, 9.128], [2.28, 1.933, 9.412], [9.496, 0.572, 17.755], [4.742, 4.035, 9.04], [5.888, 5.0, 9.662], [3.598, 0.368, 7.636], [8.024, 10.09, 8.38], [3.176, 6.156, 9.777], [6.824, 7.344, 9.864], [4.524, 2.376, 5.947], [1.084, 0.961, 5.715], [5.212, 10.276, 5.63], [9.383, 9.387, 5.826], [8.61, 9.722, 11.372], [2.357, 5.556, 13.37], [4.147, 2.088, 11.278], [1.238, 4.073, 5.812], [2.177, 0.593, 8.425], [4.113, 4.438, 7.604], [1.921, 5.132, 16.644], [6.049, 7.687, 5.616], [3.436, 6.83, 11.212], [2.629, 0.649, 5.234], [7.925, 9.629, 9.904], [4.226, 9.609, 14.008], [6.734, 9.429, 7.616], [9.28, 9.691, 7.432], [1.032, 0.646, 7.303], [7.93, 3.278, 9.964], [2.092, 3.378, 11.949], [1.752, 9.896, 9.453], [10.432, 10.447, 5.133], [4.257, 4.004, 6.046], [8.066, 10.411, 12.698], [8.485, 5.666, 11.13], [1.066, 10.081, 10.919], [10.002, 10.448, 10.892], [0.467, 5.274, 8.444], [5.368, 1.45, 12.143], [8.547, 8.1, 11.806], [1.085, 8.746, 11.814], [6.55, 6.152, 5.929], [5.551, 9.743, 23.055], [8.017, 8.323, 21.712], [3.001, 9.866, 23.168], [1.192, 10.011, 19.372], [4.864, 5.902, 14.949], [0.369, 1.104, 21.197], [1.258, 4.926, 18.577], [0.024, 9.894, 23.211], [9.853, 1.32, 22.858], [4.137, 10.389, 18.488], [0.193, 8.262, 21.118], [2.613, 7.395, 15.685], [9.62, 4.657, 22.725], [5.561, 6.53, 18.244], [9.882, 2.106, 15.19], [1.343, 6.7, 19.528], [7.886, 6.207, 19.77], [0.148, 4.782, 20.978], [3.112, 6.524, 23.096], [8.041, 4.472, 21.541], [5.478, 1.44, 19.098], [0.616, 2.983, 23.004], [8.486, 6.349, 23.186], [6.772, 9.928, 21.485], [6.671, 3.158, 19.572], [5.317, 8.438, 14.116], [5.394, 5.118, 20.989], [10.279, 0.298, 15.813], [5.581, 1.267, 21.249], [5.092, 8.554, 18.845], [4.256, 8.206, 22.606], [1.946, 2.979, 21.479], [7.627, 6.885, 17.804], [2.769, 8.233, 21.192], [1.657, 9.929, 21.562], [1.455, 1.044, 16.984], [4.308, 1.02, 22.859], [0.271, 1.454, 19.035], [0.766, 8.84, 16.906], [9.678, 7.998, 22.763], [0.426, 6.409, 23.067], [6.626, 10.098, 19.478], [2.846, 4.771, 21.251], [3.304, 5.296, 18.645], [5.834, 1.71, 23.867], [5.139, 4.475, 18.916], [4.915, 4.199, 16.791], [8.703, 2.929, 23.567], [6.982, 6.298, 21.668], [8.48, 4.061, 19.434], [8.092, 0.839, 22.137], [8.754, 8.512, 18.499], [4.375, 4.907, 22.76], [8.811, 4.527, 16.084], [3.752, 10.249, 15.415], [7.586, 4.764, 17.72], [10.429, 5.02, 14.97], [3.532, 2.984, 22.929], [1.497, 3.029, 19.443], [10.323, 6.434, 17.656], [4.127, 2.806, 19.157], [5.604, 6.736, 23.042], [2.786, 1.115, 21.337], [1.739, 6.433, 21.498], [7.685, 10.217, 17.518], [5.446, 8.214, 20.86], [6.064, 4.262, 23.546], [9.186, 2.292, 19.87], [0.19, 8.237, 18.814], [10.042, 3.802, 17.809], [0.765, 6.742, 15.832], [6.893, 2.776, 22.627], [6.438, 8.589, 17.302], [3.419, 8.042, 17.927], [6.384, 6.788, 12.433], [4.611, 4.619, 12.768], [5.981, 2.329, 13.335], [5.367, 3.907, 14.811], [8.461, 9.899, 15.667], [2.7, 9.84, 17.064], [8.265, 6.52, 15.903], [3.812, 6.19, 16.769], [7.578, 8.406, 14.148], [7.404, 3.796, 14.94], [1.402, 3.104, 15.659], [3.291, 3.22, 14.392], [2.981, 8.658, 13.417], [6.508, 1.272, 17.408], [4.368, 6.737, 13.052], [0.202, 5.512, 12.732], [8.334, 2.13, 13.424], [4.728, 0.115, 12.833]]}, "structure_after_r2SCAN": {"cell_angstrom": [10.5, 10.5, 29.0], "elements": "Si Si O O Si O Si O Si Si O O O O O O Si O O Si O O Si O O O O O Si O O O O Si O O Si Si O O Si O Si Si O O Si Si O O O O O O Si O O O O O O O Si O O Si O Si Si O O Si O O O O O O Hf O Hf O O O Hf O O O O O O O Hf O O Hf O O O Hf O Hf Hf Hf Hf O Hf O Hf Hf O Hf O O O O O Hf O O Hf Hf O O Hf Hf O O O O O O O O O Hf Hf O O O Hf O Hf Hf O O O O O Zr O Zr O Zr Ca O Ca O O O Zr Ca Ca O", "tags": "01010000111000011101111001001111111001100001110001010110001110011110111022211112211121111122122211112122122121122121211221212111121112221121111211111111111111111111", "positions_angstrom": [[4.026, 0.804, 6.103], [9.056, 4.069, 10.688], [7.85, 9.579, 5.257], [10.249, 4.451, 9.634], [6.425, 9.243, 6.014], [7.815, 1.216, 8.47], [9.622, 6.257, 5.932], [5.628, 2.714, 8.75], [1.537, 8.567, 13.228], [2.638, 1.995, 11.024], [1.034, 9.871, 14.012], [0.784, 2.546, 5.412], [5.471, 4.987, 5.463], [0.204, 5.222, 5.231], [9.85, 6.064, 7.55], [4.351, 6.837, 8.878], [6.915, 2.057, 9.506], [1.93, 0.687, 11.654], [6.724, 6.075, 7.524], [5.944, 6.411, 8.916], [9.696, 3.403, 11.982], [3.469, 4.454, 9.935], [3.38, 3.91, 12.98], [9.876, 7.841, 5.585], [8.093, 5.905, 5.422], [0.789, 7.247, 13.781], [2.8, 4.302, 5.351], [1.184, 4.244, 7.424], [7.569, 6.83, 11.255], [6.461, 1.105, 10.74], [1.656, 6.182, 9.182], [2.319, 1.91, 9.417], [9.945, 0.156, 17.633], [4.752, 4.031, 9.031], [5.905, 4.979, 9.654], [3.598, 0.368, 7.636], [8.024, 10.09, 8.38], [3.185, 6.108, 9.847], [6.914, 7.286, 9.845], [4.524, 2.376, 5.947], [1.084, 0.961, 5.715], [5.212, 10.276, 5.63], [9.383, 9.387, 5.826], [8.663, 9.576, 11.354], [2.642, 5.257, 13.494], [4.22, 2.0, 11.311], [1.238, 4.073, 5.812], [2.177, 0.593, 8.425], [4.113, 4.438, 7.604], [2.482, 4.744, 16.421], [6.049, 7.687, 5.616], [3.406, 6.665, 11.329], [2.629, 0.649, 5.234], [8.033, 9.557, 9.87], [4.399, 9.473, 13.944], [6.734, 9.429, 7.616], [9.28, 9.691, 7.432], [1.032, 0.646, 7.303], [7.895, 3.204, 10.036], [2.21, 3.291, 11.95], [1.739, 9.875, 9.4], [10.432, 10.447, 5.133], [4.257, 4.004, 6.046], [8.013, 10.21, 12.652], [8.505, 5.521, 11.159], [1.115, 10.007, 10.889], [10.057, 10.378, 11.014], [0.467, 5.274, 8.444], [5.484, 1.264, 12.042], [8.693, 7.956, 11.727], [1.244, 8.596, 11.637], [6.55, 6.152, 5.929], [6.168, 9.307, 22.78], [8.634, 7.888, 21.437], [3.619, 9.43, 22.893], [1.816, 9.589, 19.04], [5.472, 5.661, 14.814], [0.989, 0.644, 20.921], [1.812, 4.524, 18.348], [0.642, 9.458, 22.936], [10.47, 0.884, 22.583], [4.664, 9.975, 18.382], [0.792, 7.855, 20.836], [3.244, 6.926, 15.268], [10.237, 4.221, 22.45], [6.096, 6.122, 18.03], [10.174, 1.894, 15.109], [1.906, 6.306, 19.258], [8.492, 5.758, 19.493], [0.795, 4.389, 20.723], [3.73, 6.088, 22.82], [8.658, 4.036, 21.266], [6.022, 1.02, 18.86], [1.234, 2.547, 22.729], [9.103, 5.913, 22.911], [7.39, 9.492, 21.21], [7.232, 2.716, 19.286], [5.479, 8.314, 14.135], [6.014, 4.666, 20.722], [10.652, 0.064, 15.644], [6.198, 0.832, 20.974], [5.623, 8.128, 18.59], [4.873, 7.77, 22.331], [2.563, 2.543, 21.204], [8.153, 6.453, 17.517], [3.386, 7.797, 20.917], [2.275, 9.494, 21.286], [1.816, 0.774, 16.822], [4.925, 0.584, 22.584], [0.782, 1.09, 18.819], [1.353, 8.428, 16.651], [10.295, 7.563, 22.488], [1.043, 5.973, 22.792], [7.18, 9.656, 19.212], [3.464, 4.335, 20.976], [3.853, 4.893, 18.436], [6.451, 1.274, 23.592], [5.683, 4.051, 18.647], [5.404, 3.838, 16.551], [9.321, 2.493, 23.292], [7.599, 5.862, 21.393], [9.021, 3.652, 19.164], [8.709, 0.403, 21.862], [9.277, 8.066, 18.214], [4.993, 4.471, 22.485], [9.291, 4.044, 15.816], [3.916, 10.113, 15.338], [8.093, 4.321, 17.453], [10.892, 4.635, 14.748], [4.149, 2.548, 22.654], [2.07, 2.618, 19.189], [10.893, 6.04, 17.357], [4.674, 2.385, 18.902], [6.222, 6.3, 22.767], [3.403, 0.679, 21.062], [2.357, 5.998, 21.222], [8.174, 9.782, 17.297], [6.045, 7.78, 20.591], [6.681, 3.826, 23.271], [9.776, 1.941, 19.763], [0.712, 7.788, 18.52], [10.576, 3.394, 17.617], [1.357, 6.304, 15.513], [7.51, 2.341, 22.352], [6.941, 8.158, 17.014], [3.956, 7.682, 17.612], [6.473, 6.742, 12.406], [4.861, 4.486, 12.641], [6.257, 2.124, 13.144], [5.802, 3.65, 14.559], [8.922, 9.566, 15.449], [3.091, 9.58, 17.09], [8.718, 6.086, 15.654], [4.358, 5.827, 16.57], [7.72, 8.1, 14.102], [7.812, 3.474, 14.684], [1.861, 2.765, 15.469], [3.703, 2.892, 14.206], [3.178, 8.554, 13.282], [6.995, 0.831, 17.148], [4.476, 6.596, 13.188], [0.599, 5.177, 12.496], [8.601, 1.836, 13.242], [4.862, -0.042, 12.748]]}, "run_times": ["melt and quench of 2 cells with the learned potential PET-MAD, 64 runs (164 atoms): 1,963 to 5,732 s each on 4 vCPUs (AMD EPYC, Intel Xeon).", "r²SCAN relaxation, 127 runs (164 atoms): 104 to 916 s each on 16 vCPUs (AMD EPYC, Intel Xeon).", "HSE06 single point, 4 runs (164 atoms): 477 to 692 s each on 16 vCPUs (AMD EPYC, Intel Xeon)."]}